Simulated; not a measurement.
{"formula": "PtRhO4", "space_group": "I4_1md", "property": "electric field gradients and quadrupole couplings", "method": {"name": "r²SCAN", "program": "dft", "known_error": "In our tests on 74 crystals, none a known magnet or with a U, 83 quadrupole couplings lay typically 10% from the measured ones, but small ones can be far off, and in four salts with nearly degenerate d orbitals Fe's Mössbauer splittings were mostly 1.6 to 3 times too large."}, "notes": ["The gradients are for atoms at rest. Vzz is the tensor's principal value of largest size. A coupling is the size of eQVzz/h, for the isotope's tabulated quadrupole moment Q (Stone, IAEA, INDC(NDS)-0833, 2021). A site's number counts its element's sites in the structure's order.", "Spin–orbit coupling is left out, which can move the gradients at and beside Pt. In our tests it moved some heavy elements' by next to nothing, and Bi's in Bi₂Se₃ by over half.", "The gradients are those of the magnetic state, whose order, uneven filling of the orbitals or slight distortion can give a site a gradient or an asymmetry that the structure's symmetry forbids. Where it makes a site's atoms differ, the largest is given. An NQR line leaves out the hyperfine field of that order, which would split it.", "The remaining notes are on the crystal's structure and ground state.", "Without a U, r²SCAN can turn an insulating oxide or halide with moments into a metal.", "The magnetic orders were compared without spin–orbit coupling, which is strong on Rh, and can change which is lowest.", "r²SCAN can give a metal moments that are too large, or that the real one lacks, and can choose the wrong order."], "caution": "Some of these results are doubtful; see the notes after them.", "values": {"sites": {"Pt": {"Vzz_1e21_V_per_m2": null}, "Rh": {"Vzz_1e21_V_per_m2": 5.17, "asymmetry": 0.9}, "O1": {"Vzz_1e21_V_per_m2": -13.2, "asymmetry": 0.28, "Vzz_axis": "at right angles to c", "isotope": "17O", "quadrupole_coupling_size_MHz": 8.16, "highest_NQR_line_MHz": 2.41}, "O2": {"Vzz_1e21_V_per_m2": -17.0, "asymmetry": 0.29, "Vzz_axis": "at right angles to c", "isotope": "17O", "quadrupole_coupling_size_MHz": 10.5, "highest_NQR_line_MHz": 3.11}}}, "structure": {"cell": {"a": 6.384, "c": 6.258}, "sites": [["Pt", "4a", 0, 0, 0], ["Rh", "4a", 0, 0, 0.4955], ["O", "8b", 0, 0.3062, 0.4987], ["O", "8b", 0, 0.3089, 0.9974]], "relaxed_in": "r²SCAN", "starting_structure": "a calculated one from the Alexandria database"}, "ground_state": {"method": "r²SCAN", "program": "dft", "energy_above_hull_meV_per_atom": 11, "magnetic_order": "ferromagnetic", "kind_of_order_is_decided_in_this_method": false}, "notes_on_the_results": {"notes": ["In 10²¹ V/m², Vzz comes out as −10.8 (asymmetry 0.71) at Pt. That isn't given as a value, since it's what is left of large parts that cancel, on which our codes have disagreed.", "By Löwdin's projections, O1's p orbital along the axis of Vzz holds 1.81 electrons, and the two across it 1.53 each on average; O2's p orbital along the axis of Vzz holds 1.89 electrons, and the two across it 1.51 each on average. These counts move charge from anions to cations, so they compare only between sites with like neighbours, and to about 0.03 electron. In our tests such counts followed large changes of a gradient, but not always those of about 10%.", "At Rh, a coarser mesh of k-points may change the gradient by up to a quarter, or by 0.04 × 10²¹ V/m² where it is small.", "Where the asymmetry is near 1, Vzz's sign and axis say little.", "The remaining notes are on the crystal's structure and ground state.", "The magnetic order is undecided, since the lowest states are too close to rank with confidence."]}, "run_times": {"this_property": ["r²SCAN single point with electric field gradients, 2 runs (12 atoms, spin-polarised): 22 s (9×9×9 k-mesh) and 90 s (1,372 k-points) on 16 vCPUs.", "r²SCAN single point (12 atoms, 768 k-points, spin-polarised): 35 s on 16 vCPUs (AMD EPYC).", "Together these used 39 vCPU-minutes."]}}